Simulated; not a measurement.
{"material": "amorphous SiO₂/largely crystalline HfO₂ with an oxide layer of 75% Nd and 25% Sm", "family": "dipole layers between amorphous silica and largely crystalline hafnia", "design": {"dopant": "Sm", "codopant": "Nd", "share": 75}, "added_cations_1e14_per_cm2": {"Nd": 5.44, "Sm": 1.81}, "method": "Learned potentials made this structure. NEP89 quenched the two films, and PET-MAD relaxed them, and then, with every mass set to 25 u, melted the middle of the stack at 5000 K, held it at 3200 K for 4.5 ps, cooled it to 1400 K in 9 ps and then to 100 K, and relaxed it. r²SCAN in our DFT code at 500 eV (PAW, Γ point, dipole correction) then relaxed it for up to 12 steps, towards 0.12 eV/Å. Atoms tagged 0 stayed where the potentials put them, and those tagged 2 moved as one body. The undoped stacks' and crystalline oxides' values were calculated beforehand in our DFT code, with the same PAW files. A threshold shift is the vacuum step of a blank, which is the same stack with a layer of HfO₂, less this stack's. The learned potential is poor for open 4f shells, so it melted La in place of Nd, and only the DFT relaxation tells the two apart. There Nd is trivalent, with its 4f electrons held in the core, so their levels are left out of the gap. The learned potential is poor for open 4f shells, so it melted Y in place of Sm, and only the DFT relaxation tells the two apart. There Sm is trivalent, with its 4f electrons held in the core, so their levels are left out of the gap.", "check_against_measurements": "This method missed its check: for six elements, differences between mean shifts were 0.32 V off, where 0.25 was allowed and predicting no change gives 0.44. That supports a large change's direction, and not its size. The other quantities are unchecked. No measured shift was compared for Nd. No measured shift was compared for Sm.", "limits": "There is no silicon channel, gate metal or fixed charge, and the layer was put at the interface by hand. The potentials have no explicit long-range electrostatics. PET-MAD's energies favour large dipoles more than r²SCAN's do, so it probably exaggerates differences between layers. The slab's free faces can set its gap. The melt's height is fixed by an assumed volume for each oxide, which the added thickness mostly repeats.", "note": "This is one small glass. Its step scatters from glass to glass by 0.6 to 1.2 V, depending on the layer, so only the mean of many is a prediction. A state's shares are as our DFT code divides it among the atoms, and another division would give other shares.", "caution": "Some of these results are doubtful; see the notes after them.", "zero_of_the_shifts": "The blank only adds HfO₂ to HfO₂, which should shift nothing, yet its vacuum step lies 0.26 ± 0.05 V from that of the stack with no layer, for an unknown cause. So the zero of these shifts is unsure by about that much, and those from the blank were mostly more negative than the measured ones.", "threshold_shift_of_all_cells_V": {"mean": -0.48, "standard_error": 0.07, "cells": 128, "mean_from_the_stack_with_no_layer": -0.215}, "r2SCAN": {"vacuum_step_hafnia_less_silica_eV": -1.789, "slab_gap_eV": 4.123, "highest_filled_state_shares": {"O": 0.95, "Si": 0.03, "Hf": 0.0, "Nd": 0.02, "Sm": 0.0}, "lowest_empty_state_shares": {"O": 0.39, "Si": 0.0, "Hf": 0.61, "Nd": 0.0, "Sm": 0.0}, "threshold_shift_V": 0.423, "largest_force_left_eV_per_angstrom": 0.115, "dopants": {"Nd": {"effective_coordination_number": 4.92, "oxygen_bond_angstrom": 2.366, "share_of_its_oxygens_on_Si": 0.78, "share_of_its_oxygens_on_Hf": 0.3}, "Sm": {"effective_coordination_number": 6.01, "oxygen_bond_angstrom": 2.372, "share_of_its_oxygens_on_Si": 0.18, "share_of_its_oxygens_on_Hf": 0.73}}, "Si_O_Si_bridges": 38, "oxygens_on_one_Si": 20, "O_O_bonds": 0}, "structure_from_the_learned_potentials": {"cell_angstrom": [10.5, 10.5, 30.0], "elements": "O O O O O Si Si O Si Si Si Si O O O O O O Si O O O Si O Si Si O Si Si O O O O O O Si O O O O Si O O O O Si Si Si O O O Si Si Si O O O O O O O Si O O O Si O O Si Si O O Hf O O O Hf Hf O O O O Hf O O Hf O O Hf O Hf O O O Hf O O O O O Hf Hf O O O O O O O Hf O O O O O O O Hf Hf Hf Hf O O O O O Hf O O Hf Hf O O Hf Hf O O Hf Hf O Hf Hf O O Nd O O O O Sm O Nd O O O Nd Nd O Sm O Nd O Nd O", "tags": "00011101110100101100001110110011101000110001010010101100001001111000111112211211212111211122221112222112222221121112112221112222221211211211122111111111111111111111", "positions_angstrom": [[0.65, 7.372, 8.875], [7.923, 1.244, 9.103], [8.606, 9.774, 6.09], [6.926, 1.27, 20.972], [0.554, 8.226, 14.818], [7.615, 6.827, 10.327], [7.054, 9.508, 6.533], [6.305, 7.559, 10.974], [8.038, 2.843, 9.45], [5.178, 2.566, 10.38], [3.577, 5.791, 7.465], [3.643, 10.051, 12.72], [9.646, 9.429, 8.398], [1.666, 3.479, 5.538], [8.924, 7.888, 10.453], [0.365, 2.667, 7.636], [0.068, 3.794, 12.58], [1.327, 3.652, 10.152], [6.63, 6.561, 7.268], [2.725, 1.775, 7.16], [2.504, 6.864, 6.866], [7.392, 6.573, 8.713], [9.52, 0.798, 15.307], [1.09, 9.014, 18.359], [5.054, 2.161, 13.319], [6.426, 0.661, 8.841], [4.387, 8.639, 12.412], [0.23, 3.026, 11.184], [10.016, 9.482, 6.83], [9.395, 3.806, 5.766], [9.225, 3.083, 10.5], [7.997, 5.611, 11.288], [2.624, 10.016, 13.941], [0.58, 0.2, 6.647], [3.076, 5.107, 11.428], [1.262, 1.297, 7.65], [8.175, 3.65, 8.079], [7.003, 2.709, 5.839], [5.487, 0.949, 10.144], [3.9, 3.194, 9.623], [0.353, 3.848, 6.49], [1.536, 0.612, 9.078], [5.041, 6.431, 7.557], [4.848, 2.913, 11.908], [3.737, 4.37, 6.72], [0.056, 6.721, 15.179], [5.783, 1.675, 6.149], [3.136, 2.977, 6.154], [6.891, 8.214, 13.495], [4.432, 2.27, 5.421], [5.159, 6.316, 13.261], [7.929, 3.869, 6.492], [2.8, 4.352, 10.065], [1.398, 0.248, 10.652], [6.676, 9.743, 8.106], [6.801, 7.912, 6.363], [5.627, 1.62, 7.783], [6.175, 0.134, 5.707], [9.929, 6.673, 16.739], [0.434, 5.36, 7.106], [0.163, 8.031, 6.413], [10.186, 8.481, 9.596], [0.465, 9.369, 10.739], [6.607, 3.295, 10.089], [2.824, 10.481, 11.346], [0.928, 6.899, 7.319], [2.892, 5.455, 8.897], [7.207, 5.324, 6.381], [5.696, 7.682, 12.498], [5.204, 9.388, 17.073], [0.607, 1.449, 11.363], [6.416, 2.687, 14.005], [7.781, 10.332, 17.111], [1.566, 0.107, 22.566], [10.311, 8.212, 24.576], [10.272, 1.067, 20.752], [6.971, 2.58, 19.403], [3.314, 1.524, 23.049], [5.124, 1.694, 19.042], [8.345, 6.327, 18.76], [6.815, 0.154, 24.52], [4.046, 8.686, 16.282], [10.312, 6.772, 23.052], [3.639, 4.24, 19.955], [4.088, 5.14, 15.837], [8.646, 10.278, 20.485], [5.062, 7.887, 22.762], [3.292, 6.527, 20.965], [10.347, 7.624, 18.816], [5.204, 9.379, 18.697], [5.063, 9.36, 24.151], [8.574, 5.358, 22.566], [3.313, 0.154, 24.522], [8.56, 7.884, 22.764], [1.491, 10.122, 20.307], [1.32, 5.686, 15.12], [6.779, 9.275, 20.609], [6.809, 8.213, 24.579], [5.063, 2.638, 22.759], [6.814, 5.403, 24.521], [5.063, 4.11, 24.149], [1.747, 5.293, 20.395], [10.288, 3.909, 16.997], [10.316, 5.403, 24.526], [3.313, 5.405, 24.524], [3.314, 8.214, 24.576], [8.574, 0.107, 22.566], [1.565, 5.357, 22.567], [10.315, 0.152, 24.524], [8.587, 4.879, 17.201], [1.329, 3.574, 19.396], [8.563, 2.636, 22.764], [6.627, 8.473, 16.958], [8.894, 3.65, 19.406], [6.592, 4.152, 20.561], [1.562, 7.885, 22.765], [8.551, 8.985, 18.635], [5.022, 5.567, 20.417], [3.312, 6.775, 23.051], [6.811, 6.774, 23.052], [1.563, 9.36, 24.151], [7.553, 5.135, 15.55], [5.401, 6.501, 18.716], [8.307, 1.557, 16.106], [5.068, 0.111, 22.566], [10.315, 2.963, 24.573], [8.564, 9.358, 24.151], [6.811, 2.964, 24.575], [1.566, 2.635, 22.762], [1.566, 4.109, 24.151], [8.423, 5.23, 20.51], [3.315, 2.963, 24.575], [6.883, 6.654, 20.903], [3.122, 2.428, 19.198], [6.812, 1.526, 23.05], [10.303, 6.191, 20.72], [0.336, 1.086, 16.221], [8.566, 4.109, 24.15], [4.942, 10.481, 20.469], [3.297, 9.375, 20.53], [6.782, 7.883, 19.137], [10.314, 1.522, 23.049], [5.064, 5.36, 22.565], [3.368, 1.378, 20.959], [3.079, 4.875, 13.567], [1.445, 6.254, 18.671], [6.924, 3.695, 17.705], [9.572, 0.624, 13.732], [4.88, 0.578, 13.047], [10.386, 2.158, 18.378], [8.313, 1.018, 18.758], [8.388, 4.431, 13.152], [3.85, 2.732, 14.266], [3.153, 2.962, 17.275], [9.444, 6.448, 14.02], [5.731, 6.666, 15.503], [5.293, 2.938, 16.192], [9.017, 9.697, 15.735], [1.954, 4.799, 17.013], [1.758, 0.968, 18.81], [1.857, 9.742, 16.006], [10.263, 8.923, 20.541], [9.177, 8.823, 13.315], [5.812, 0.325, 16.602]]}, "structure_after_r2SCAN": {"cell_angstrom": [10.5, 10.5, 30.0], "elements": "O O O O O Si Si O Si Si Si Si O O O O O O Si O O O Si O Si Si O Si Si O O O O O O Si O O O O Si O O O O Si Si Si O O O Si Si Si O O O O O O O Si O O O Si O O Si Si O O Hf O O O Hf Hf O O O O Hf O O Hf O O Hf O Hf O O O Hf O O O O O Hf Hf O O O O O O O Hf O O O O O O O Hf Hf Hf Hf O O O O O Hf O O Hf Hf O O Hf Hf O O Hf Hf O Hf Hf O O Nd O O O O Sm O Nd O O O Nd Nd O Sm O Nd O Nd O", "tags": "00011101110100101100001110110011101000110001010010101100001001111000111112211211212111211122221112222112222221121112112221112222221211211211122111111111111111111111", "positions_angstrom": [[0.65, 7.372, 8.875], [7.923, 1.244, 9.103], [8.606, 9.774, 6.09], [7.159, 0.951, 20.866], [0.767, 8.008, 14.686], [7.655, 6.781, 10.314], [7.054, 9.508, 6.533], [6.331, 7.473, 10.956], [8.038, 2.839, 9.447], [5.174, 2.578, 10.356], [3.577, 5.791, 7.465], [3.766, 9.991, 12.652], [9.646, 9.429, 8.398], [1.666, 3.479, 5.538], [8.944, 7.873, 10.468], [0.365, 2.667, 7.636], [0.076, 3.704, 12.584], [1.293, 3.662, 10.12], [6.63, 6.561, 7.268], [2.725, 1.775, 7.16], [2.504, 6.864, 6.866], [7.392, 6.573, 8.713], [9.749, 0.429, 15.146], [1.297, 8.713, 18.232], [5.193, 2.052, 13.236], [6.426, 0.661, 8.841], [4.465, 8.554, 12.376], [0.246, 2.987, 11.165], [10.016, 9.482, 6.83], [9.395, 3.806, 5.766], [9.226, 3.031, 10.511], [8.064, 5.563, 11.25], [2.849, 10.005, 13.941], [0.58, 0.2, 6.647], [3.035, 5.09, 11.423], [1.262, 1.297, 7.65], [8.175, 3.65, 8.079], [7.003, 2.709, 5.839], [5.484, 0.962, 10.136], [3.875, 3.184, 9.628], [0.353, 3.848, 6.49], [1.536, 0.612, 9.078], [5.041, 6.431, 7.557], [4.874, 2.921, 11.904], [3.737, 4.37, 6.72], [0.279, 6.505, 15.049], [5.783, 1.675, 6.149], [3.136, 2.977, 6.154], [6.958, 7.989, 13.493], [4.432, 2.27, 5.421], [5.177, 6.19, 13.208], [7.929, 3.869, 6.492], [2.774, 4.349, 10.059], [1.44, 0.217, 10.649], [6.676, 9.743, 8.106], [6.801, 7.912, 6.363], [5.627, 1.62, 7.783], [6.175, 0.134, 5.707], [10.197, 6.411, 16.623], [0.434, 5.36, 7.106], [0.163, 8.031, 6.413], [10.194, 8.482, 9.591], [0.483, 9.354, 10.733], [6.604, 3.306, 10.068], [2.87, 10.401, 11.321], [0.928, 6.899, 7.319], [2.892, 5.455, 8.897], [7.207, 5.324, 6.381], [5.736, 7.564, 12.474], [5.426, 9.123, 16.957], [0.695, 1.439, 11.37], [6.576, 2.575, 13.895], [7.991, 10.032, 16.989], [1.79, -0.25, 22.455], [10.534, 7.855, 24.465], [10.498, 0.718, 20.652], [7.191, 2.262, 19.285], [3.538, 1.167, 22.938], [5.351, 1.389, 18.946], [8.562, 6.016, 18.639], [7.039, -0.203, 24.41], [4.262, 8.407, 16.177], [10.536, 6.415, 22.941], [3.858, 3.945, 19.786], [4.347, 4.904, 15.784], [8.864, 9.952, 20.372], [5.286, 7.53, 22.651], [3.514, 6.187, 20.866], [10.567, 7.325, 18.702], [5.437, 9.095, 18.58], [5.287, 9.003, 24.04], [8.798, 5.001, 22.455], [3.537, -0.203, 24.411], [8.784, 7.527, 22.653], [1.713, 9.808, 20.181], [1.557, 5.482, 14.945], [6.994, 8.951, 20.504], [7.033, 7.856, 24.468], [5.286, 2.281, 22.648], [7.038, 5.046, 24.41], [5.287, 3.752, 24.038], [1.964, 4.966, 20.284], [10.442, 3.655, 16.8], [10.54, 5.046, 24.415], [3.537, 5.048, 24.413], [3.538, 7.857, 24.466], [8.798, -0.25, 22.455], [1.789, 5.0, 22.456], [10.539, -0.205, 24.413], [8.763, 4.616, 17.056], [1.562, 3.285, 19.216], [8.787, 2.278, 22.653], [6.823, 8.174, 16.833], [9.112, 3.33, 19.312], [6.799, 3.839, 20.427], [1.786, 7.528, 22.654], [8.758, 8.671, 18.514], [5.242, 5.246, 20.3], [3.535, 6.418, 22.94], [7.034, 6.417, 22.941], [1.787, 9.002, 24.04], [7.678, 4.957, 15.448], [5.622, 6.19, 18.606], [8.646, 1.246, 16.055], [5.292, -0.246, 22.455], [10.539, 2.606, 24.462], [8.787, 9.001, 24.04], [7.035, 2.607, 24.464], [1.79, 2.278, 22.651], [1.789, 3.752, 24.04], [8.641, 4.909, 20.389], [3.539, 2.606, 24.464], [7.104, 6.338, 20.792], [3.346, 2.11, 19.07], [7.036, 1.168, 22.939], [10.516, 5.848, 20.634], [0.606, 0.676, 16.01], [8.79, 3.752, 24.04], [5.167, 10.178, 20.347], [3.521, 9.072, 20.411], [6.995, 7.573, 19.023], [10.538, 1.165, 22.938], [5.288, 5.003, 22.454], [3.588, 1.07, 20.849], [3.311, 4.681, 13.51], [1.669, 5.991, 18.613], [7.184, 3.358, 17.566], [9.701, 0.278, 13.571], [5.052, 0.492, 12.872], [10.574, 1.813, 18.131], [8.501, 0.685, 18.66], [8.469, 4.339, 13.077], [4.009, 2.556, 14.232], [3.425, 2.633, 17.158], [9.602, 6.258, 13.953], [5.916, 6.49, 15.379], [5.481, 2.799, 16.078], [9.158, 9.365, 15.571], [2.199, 4.536, 16.911], [2.006, 0.642, 18.677], [2.084, 9.404, 15.902], [10.484, 8.589, 20.426], [9.258, 8.546, 13.209], [6.043, 0.056, 16.483]]}, "notes_on_the_results": {"known_limit": "Where our DFT code holds a lanthanide's 4f shell in the core, it uses pslibrary's PAW files with an added f projector. That projector was set by agreement with VASP, so a repeat in VASP isn't wholly independent. "}, "run_times": ["melt and quench of 2 cells with the learned potential PET-MAD, 64 runs (164 atoms): 2,916 to 4,838 s each on 4 vCPUs (AMD EPYC, Intel Xeon).", "r²SCAN relaxation in our DFT code, 128 runs (164 atoms): 154 to 1,115 s each on 16 vCPUs (AMD EPYC, Intel Xeon).", "HSE06 single point in our DFT code, 4 runs (164 atoms): 474 to 1,267 s each on 16 vCPUs (AMD EPYC, Intel Xeon)."]}